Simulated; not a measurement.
{"formula": "Rb2LiFeH6", "space_group": "P-3m1", "property": "magnetic ordering temperature, exchange couplings and magnons", "method": {"name": "r²SCAN fit to collinear orders' energies, with a classical Monte Carlo", "program": "The DFT code and UppASD 6.0.2", "known_error": "On insulators in our tests, it came within a quarter of the measured ordering temperature for 8 of 17, and was mostly too high."}, "notes": ["These values belong to the calculated collinear order, which may well not be the real one, and another order would have others.", "The couplings are from the energies of collinear orders, with the relaxed crystal held. 12 runs were made, in cells of up to 40 atoms. The k-meshes have 16 to 36 points. The order's distortion, which is averaged out of the structure, is left out of these runs too. It lowers the calculated order, so the model can understate that order's stability and its ordering temperature.", "The Curie–Weiss temperature is much rougher than an ordering temperature, and can have the wrong sign where couplings compete.", "With the same couplings, quantum spins S would have mean-field and Curie–Weiss temperatures (S + 1)/S times as large as these classical ones.", "For Cr, Mn, Fe and Ni, r²SCAN's couplings are about 1.2 to 2.2 times too strong (judging by Alaei et al., arXiv:2504.15764). Classical spins order too low, which partly hides that in the temperature.", "The remaining notes are on the crystal's structure and ground state.", "r²SCAN can choose the wrong magnetic order, or give one to a crystal that really has none."], "caution": "Some of these results are doubtful; see the notes after them.", "values": {"neel_temperature_K": null}, "structure": {"cell": {"a": 5.867, "c": 4.804}, "sites": [["Rb", "2d", "1/3", "2/3", 0.2561], ["Li", "1a", 0, 0, 0], ["Fe", "1b", 0, 0, 0.5], ["H", "6i", 0.1273, 0.8727, 0.7004]], "relaxed_in": "r²SCAN", "starting_structure": "a calculated one, made by putting other elements into a structure from the Materials Project or the Crystallography Open Database and relaxing it with the learned potential PET-OMat"}, "ground_state": {"method": "r²SCAN", "program": "dft", "energy_above_hull_meV_per_atom": 0, "magnetic_order": "antiferromagnetic"}, "notes_on_the_results": {"notes": ["Those differ slightly, which adds to the error of any difference between the runs, and can by itself fail a check.", "The fit is too poor for any of the figures below to be given as a value. Such a misfit comes from couplings of more than two spins, from orbitals that are filled differently in different orders, or from longer couplings than could be fitted.", "They are fitted to E = −Σ J e·e over pairs of unit vectors, so a positive J favours parallel spins. There are 3 couplings, out to 7.6 Å, which take in those of longer bonds. Of the couplings, 2 are too small to tell from none, and taken as none. The fit misses the energies by 3.2 meV per spin, where those energies span 11 meV per spin. The spins are Fe 1.0 μB, by the orders' net moments.", "The chief couplings in meV, each with the first atom's number of such neighbours and how their spins lie: Fe–Fe +0.52 (12 at 7.58 Å, 33% opposed).", "All of one atom's couplings add up to: Fe +2.09 meV. In such a sum each counts as positive where it favours this order. In the model, parallel spins lie 2.1 meV per spin below this order, with the structure held.", "Cooled in UppASD, the model ends in another collinear order, 2.1 meV per spin below this order. That gain is 66.7% of the cooled state's energy. In that state the Fe–Fe pairs at 7.58 Å that are opposed in this order have a mean cosine of +1.00. The gain is under twice what the fit misses its own energies by, so it doesn't show which state is really lower.", "In a classical Monte Carlo (UppASD) the cooled state orders at 21 K, against 24 K in mean field. That state isn't the collinear order that was calculated. The Curie–Weiss temperature is +24 K for these classical spins.", "The remaining notes are on the crystal's structure and ground state.", "In its magnetic order, a distortion strains the crystal by up to 0.3% and shifts atoms by up to 0.03 Å, which is averaged out in the structure that is given.", "Without a U, the gap in r²SCAN of a compound with moments on an open d shell can be several times too narrow."]}, "run_times": {"this_property": ["r²SCAN single point, 4 runs (20 atoms, 36 k-points, spin-polarised): 14 to 27 s each on 4 vCPUs (Intel Xeon), summing to 86 s.", "r²SCAN single point, 6 runs (40 atoms, spin-polarised): from 5 s (18 k-points) to 24 s (16 k-points) on 16 vCPUs, summing to 94 s.", "r²SCAN single point, 2 runs (20 atoms, 36 k-points, spin-polarised): 15 to 79 s each on 4 vCPUs (Intel Xeon).", "UppASD, classical Heisenberg Monte Carlo temperature scan with the model's ground state (2 spins and 12 couplings per cell, supercells of some thousands of spins): 20 s on 16 vCPUs (Intel Xeon).", "Together these used 42 vCPU-minutes."]}}